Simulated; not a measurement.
{"formula": "K2Zn(CN)4", "space_group": "Fd-3m", "property": "relaxed structure and ground state", "method": {"name": "LDA", "program": "dft", "in_general": "The crystal is relaxed with density functional theory in a plane-wave PAW code, using LDA, the local density approximation, with spin. DFT starts from a learned potential's guess (PET-MAD or PET-OMat) where that lies near the starting structure, and from the starting structure too where the guess goes far. A few collinear magnetic orders are tried wherever a moment survives, and the relaxation keeps the starting symmetry unless such an order lowers it. All this is at 0 K, for perfectly ordered crystals, without zero-point energy, spin–orbit coupling, a Hubbard U or long-range dispersion forces.", "caveats": ["Its PAW files were made for PBE, and in tests two programs' LDA formation energies typically differed by 0.01 eV per atom, and by 0.02 in oxides."]}, "values": {"volume_Å3_per_atom": 20.35, "density_g_per_cm3": 1.84, "formation_energy_eV_per_atom": -0.103, "band_gap_eV": 5.93, "least_direct_gap_eV": 6.01, "magnetic_order": "none"}, "structure": {"origin_choice": 2, "cell": {"a": 12.144}, "sites": [["K", "16c", 0, 0, 0], ["Zn", "8b", 0.375, 0.375, 0.375], ["C", "32e", 0.2823, 0.2823, 0.2823], ["N", "32e", 0.2271, 0.2271, 0.2271]], "relaxed_in": "LDA", "starting_structure": "a calculated one from the Materials Project", "before_relaxation": {"space_group": "Fd-3m", "origin_choice": 2, "cell": {"a": 12.698}, "sites": [["K", "16c", 0, 0, 0], ["Zn", "8b", 0.375, 0.375, 0.375], ["C", "32e", 0.2835, 0.2835, 0.2835], ["N", "32e", 0.2301, 0.2301, 0.2301]]}}, "notes_on_the_results": {"notes": ["Relaxed K₂Zn(CN)₄: space group Fd-3m, 22 atoms in the primitive cell, 20.35 Å³ per atom, 1.84 g/cm³", "Neighbours: K has 6 N at 2.79 Å [KN₆ octahedron, angles 78 to 102°]. Zn has 4 C at 1.95 Å [ZnC₄ tetrahedron]. C has 1 N at 1.16 Å and 1 Zn at 1.95 Å (N–C–Zn 180°). N has 1 C at 1.16 Å and 3 K at 2.79 Å.", "Formation energy: −0.103 eV per atom, from bcc K (space group Im-3m), hcp Zn (space group P6_3/mmc), graphite (space group P6_3/mmc) and N₂ molecules.", "Magnetism: no moments survive from a start with parallel spins.", "Band gap (LDA): 5.93 eV, indirect, from X to Γ. The least direct gap is 6.01 eV, at X."]}, "run_times": {"this_calculation": ["The learned potential PET-MAD, first guess at the structure, which DFT may not use (22 atoms): 9 s on 4 vCPUs (AMD EPYC).", "LDA single point, 2 runs (22 atoms): 7 s (3×3×3 k-mesh, spin-polarised) and 7 s (5×5×5 k-mesh) on 4 vCPUs (AMD EPYC).", "LDA relaxation (22 atoms, 3×3×3 k-mesh, 7 steps): 8 s on 4 vCPUs (AMD EPYC).", "LDA single point with band energies, 3 runs (22 atoms, 3×3×3 k-mesh): from 13 s (bands at 22 k-points) to 19 s (bands at 18 k-points) on 4 vCPUs, summing to 47 s.", "Together these used 5.2 vCPU-minutes."]}}